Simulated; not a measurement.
{"formula": "LaAgO2", "space_group": "R-3m", "property": "Seebeck coefficient against doping and temperature", "of": {"carriers": "electrons"}, "method": {"name": "Boltzmann equation at a constant relaxation time, on r²SCAN's bands with spin–orbit coupling", "program": "The DFT code and BoltzTraP2 26.3.1", "known_error": "In our only tests with gaps over 1 eV in r²SCAN, on three oxides and TiCoSb, whose gaps reach 2.2 eV, it fell short of all 14 measured coefficients, typically by a third."}, "notes": ["BoltzTraP2 interpolated the bands from 286 k-points that symmetry leaves distinct, and misses further points near the edges by about 1 meV.", "Each mass is that of one parabolic band with as many electrons and the same conductivity or Seebeck coefficient.", "The values without an axis are for grains of all orientations side by side.", "While one sign of carrier conducts, the coefficient depends on how the relaxation time changes with energy, and not on its length. The second set of values has scattering in proportion to the density of states, which in doped crystals missed measurements by more, nearly always falling short, and sometimes had the wrong sign.", "Doping only moves the Fermi level in the static crystal's bands, which is crude at 10²¹ per cm³. Phonon drag and polarons are left out, and whether the crystal can be so doped or so heated isn't calculated.", "The remaining notes are on the crystal's structure and ground state.", "r²SCAN puts Cu's and Ag's filled d levels too high, so such a compound's gap is typically 0.8 to 1.5 eV too narrow, and can close."], "caution": "Some of these results are doubtful; see the notes after them.", "structure": {"cell": {"a": 3.82, "c": 18.46}, "sites": [["Ag", "3a", 0, 0, 0], ["La", "3b", 0, 0, 0.5], ["O", "6c", 0, 0, 0.1105]], "relaxed_in": "r²SCAN", "starting_structure": "a calculated one from the Materials Project"}, "values": {"net_doping_per_cm3": [1e+18, 1e+19, 1e+20, 1e+21], "seebeck_coefficient_microvolt_per_K": {"300 K": [-475, -282, -132, -64], "600 K": [-621, -425, -247, -117], "900 K": [-710, -512, -322, -159]}, "seebeck_coefficient_with_scattering_by_density_of_states_microvolt_per_K": {"300 K": [-410, -218, -56, -19], "600 K": [-508, -312, -130, -30], "900 K": [-584, -387, -197, -56]}, "seebeck_coefficient_by_axis_microvolt_per_K": {"a": {"300 K": [-478, -285, -139, -67], "600 K": [-633, -437, -260, -123], "900 K": [-722, -524, -333, -166]}, "c": {"300 K": [-472, -278, -122, -56], "600 K": [-602, -406, -227, -105], "900 K": [-689, -492, -301, -144]}}, "conductivity_over_relaxation_time_1e18_per_ohm_m_s": {"300 K": [0.034, 0.34, 3.2, 27], "600 K": [0.03, 0.3, 2.9, 25], "900 K": [0.025, 0.25, 2.5, 21]}, "conductivity_over_relaxation_time_by_axis_1e18_per_ohm_m_s": {"a": {"300 K": [0.029, 0.28, 2.7, 27], "600 K": [0.027, 0.27, 2.7, 25], "900 K": [0.024, 0.24, 2.4, 21]}, "c": {"300 K": [0.045, 0.44, 4.1, 27], "600 K": [0.037, 0.36, 3.4, 24], "900 K": [0.028, 0.28, 2.6, 20]}}, "fermi_level_above_the_conduction_band_bottom_eV": {"300 K": [-0.08, -0.01, 0.08, 0.25], "600 K": [-0.22, -0.1, 0.04, 0.22], "900 K": [-0.41, -0.23, -0.04, 0.18]}, "conductivity_mass_in_electron_masses": {"300 K": [0.83, 0.84, 0.88, 1.0], "600 K": [0.93, 0.93, 0.96, 1.1], "900 K": [1.1, 1.1, 1.1, 1.4]}, "seebeck_mass_in_electron_masses": {"300 K": [0.87, 0.88, 1.1, 2.2], "600 K": [1.3, 1.4, 1.5, 2.2], "900 K": [1.8, 1.8, 1.9, 2.2]}, "highest_power_factor_over_relaxation_time_1e10_W_per_m_K2_s": {"300 K": 12, "600 K": 34, "900 K": 52}, "doping_at_that_power_factor_per_cm3": {"300 K": 6e+20, "600 K": 9e+20, "900 K": 1e+21}, "seebeck_coefficient_at_that_power_factor_microvolt_per_K": {"300 K": -80, "600 K": -121, "900 K": -159}, "with_a_coefficient_of_at_least_100_microvolt_per_K": {"highest_power_factor_over_relaxation_time_1e10_W_per_m_K2_s": {"300 K": 10}, "doping_at_that_power_factor_per_cm3": {"300 K": 3e+20}, "seebeck_coefficient_at_that_power_factor_microvolt_per_K": {"300 K": -101}}, "gap_of_these_bands_eV": 3.21}, "ground_state": {"method": "r²SCAN", "program": "dft", "energy_above_hull_meV_per_atom": 23, "magnetic_order": "none"}, "notes_on_the_results": {"notes": ["The bands have a gap of 3.21 eV, against a gap of 3.31 eV without spin–orbit coupling. r²SCAN puts empty f bands too low and filled ones too high, so these results would be unreliable if the narrow f bands of La lay near a band edge, which this calculation doesn't tell.", "Within 0.3 eV of their bottom, the conduction bands have minima at Γ (one valley) and at the zone-boundary point k = (0.5, 0, 0.5) (3 valleys, 0.14 eV higher). Here k is in the reciprocal axes of the conventional cell. Valleys with a barrier of under 15 meV between them count as one.", "The highest power factor is sought among the dopings of 10¹⁷ to 10²¹ per cm³ that give the coefficient the carriers' own sign, and leave the Fermi level within 0.5 eV of the gap. At 900 K it is still rising at one of those limits. At 300 K its coefficient is under 100 μV/K in size, so the carriers' own conduction of heat would leave a poor thermoelectric."]}, "run_times": {"this_property": ["r²SCAN+SOC single point with band energies, 2 runs (4 atoms, 108 k-points): 19 s (bands at 58 k-points) and 20 s (bands at 24 k-points) on 4 vCPUs (Intel Xeon).", "r²SCAN+SOC single point with band energies (4 atoms, 108 k-points, bands at 240 k-points): 5 s on 16 vCPUs (AMD EPYC).", "BoltzTraP2, band interpolation and Boltzmann transport (4 atoms, 5 bands, 286 irreducible k-points): 10 s on 4 vCPUs (Intel Xeon).", "BoltzTraP2, band interpolation and search for valleys (4 atoms, 5 bands, 286 irreducible k-points): 5 s on 4 vCPUs (Intel Xeon).", "Together these used 4.9 vCPU-minutes."]}}